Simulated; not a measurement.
{"series": "Decomposition of MO2Cl2 in the gas", "what_changes": "the metal M", "about": "These values are gathered from the members' own records, and the series may have further members that aren't given here. A pair of members is compared in the methods that have both. The methods disagree on it if two put it in opposite orders, each by more than any stated margin, and it's otherwise too close to tell if one is within that margin. Signs are counted likewise. A percentage is null where the mean size is within the margin. Agreement between methods doesn't show that they're right.", "quantities": [{"quantity": "log10 of the forward rate per second of the first step of decomposition, or of a ceiling on it, at 300 °C", "methods_and_checks": ["Single points in Gaussian bases in the DFT code, on PBE0-D3(BJ) structures, for the single steps that a search with the learned potential OrbMol-v2 found likeliest. Saddles have transition-state theory's rates, and bonds that break without one a ceiling, from rejoining at every collision. The rates are for 10 Pa of the vapour in 100 Pa of N2, and are forward ones alone, so less is lost where the products rejoin. Surfaces, chains and routes of several steps aren't counted, and can be far faster. Against 5 measured rates of silanes' and aluminium alkyls' eliminations at high pressure, the rates were off by a mean factor of 18.1 in ωB97M-V, 19.8 in PBE0-D3(BJ) and 86.0 in r²SCAN-D4. As free-energy barriers, in ωB97M-V, 8 differences between them of over 0.2 eV (0.68 on average) were 29% off, and 100% had the right sign. So ωB97M-V missed our pass mark (tenfold, with differences under 50% off and 85% right in sign). No transition metal's rate was checked, nor the slowing at low pressure."], "members": [{"member": "MoO2Cl2", "note": "In ωB97M-V at 300 °C the fastest is MoO2Cl2 → MoO2Cl + Cl, which has only a ceiling. Each channel is weighted by the share of the formula units that are in its reactant. Its own record has doubts.", "ωB97M-V": -20.4, "PBE0-D3(BJ)": -21.3, "r²SCAN-D4": -22.7, "ωB97M(2)": -21.4, "CCSD(T)": -20.5}, {"member": "WO2Cl2", "note": "In ωB97M-V at 300 °C the fastest is WO2Cl2 → WO2Cl + Cl, which has only a ceiling. Each channel is weighted by the share of the formula units that are in its reactant. Its own record has doubts.", "ωB97M-V": -23.5, "PBE0-D3(BJ)": -24.1, "r²SCAN-D4": -25.0, "ωB97M(2)": -24.3, "CCSD(T)": -23.5}], "agreement": {"margin": 0.5, "all methods": {"on_each_member's_sign": {"agree": 2, "disagree": 0}, "on_each_pair's_order": {"agree": 1, "disagree": 0}}, "PBE0-D3(BJ) against ωB97M-V": {"on_each_member's_sign": {"agree": 2, "disagree": 0}, "on_each_pair's_order": {"agree": 1, "disagree": 0}, "mean_difference": -0.75, "mean_absolute_difference_as_percent_of_the_mean_size": 3.4, "mean_absolute_difference_in_changes_between_members_as_percent_of_their_mean_size": 9.7}, "r²SCAN-D4 against ωB97M-V": {"on_each_member's_sign": {"agree": 2, "disagree": 0}, "on_each_pair's_order": {"agree": 1, "disagree": 0}, "mean_difference": -1.9, "mean_absolute_difference_as_percent_of_the_mean_size": 8.7, "mean_absolute_difference_in_changes_between_members_as_percent_of_their_mean_size": 25.8}, "ωB97M(2) against ωB97M-V": {"on_each_member's_sign": {"agree": 2, "disagree": 0}, "on_each_pair's_order": {"agree": 1, "disagree": 0}, "mean_difference": -0.9, "mean_absolute_difference_as_percent_of_the_mean_size": 4.1, "mean_absolute_difference_in_changes_between_members_as_percent_of_their_mean_size": 6.5}, "CCSD(T) against ωB97M-V": {"on_each_member's_sign": {"agree": 2, "disagree": 0}, "on_each_pair's_order": {"agree": 1, "disagree": 0}, "mean_difference": -0.05, "mean_absolute_difference_as_percent_of_the_mean_size": 0.2, "mean_absolute_difference_in_changes_between_members_as_percent_of_their_mean_size": 3.2}}}]}